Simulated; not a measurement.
{"material": "amorphous SiO₂/largely crystalline HfO₂ with an oxide layer of 50% Dy and 50% Zr, at 10.9×10¹⁴ cations/cm²", "family": "thinner and thicker dipole layers between amorphous silica and largely crystalline hafnia", "design": {"dopant": "Dy", "codopant": "Zr", "share": 50, "cations": 12}, "added_cations_1e14_per_cm2": {"Dy": 5.44, "Zr": 5.44}, "method": "Learned potentials made this structure. NEP89 quenched the two films, and PET-MAD relaxed them, and then, with every mass set to 25 u, melted the middle of the stack at 5000 K, held it at 3200 K for 4.5 ps, cooled it to 1400 K in 9 ps and then to 100 K, and relaxed it. r²SCAN in our DFT code at 500 eV (PAW, Γ point, dipole correction) then relaxed it for up to 12 steps, towards 0.12 eV/Å. Atoms tagged 0 stayed where the potentials put them, and those tagged 2 moved as one body. The undoped stacks' and crystalline oxides' values were calculated beforehand in our DFT code, with the same PAW files. A threshold shift is the vacuum step of a blank, which is the same stack with a layer of HfO₂, less this stack's. The learned potential is poor for open 4f shells, so it melted Y in place of Dy, and only the DFT relaxation tells the two apart. There Dy is trivalent, with its 4f electrons held in the core, so their levels are left out of the gap. The blank's layer has as many cations as this one. What HSE06 adds to the blank is taken from a blank with eight. No cell was tested for whether bonds still join the silica to the hafnia.", "check_against_measurements": "At this dose the method failed its check. With La, Al and Y, mean shifts from the blank were 0.37 V off, where predicting no shift gives 0.29, though the three came out in the measured order. From the stack with no layer, which wasn't the check's zero, they were 0.20 V off. The measured values were interpolated or scaled from other doses, and the other elements and quantities are unchecked at this one. Measured with Dy alone, in other stacks: about −0.25 V from a 1 nm cap, of which an unknown share reached the interface (Van Elshocht et al., Journal of Vacuum Science and Technology B 27, 209, 2009). No measured shift was compared for Zr.", "limits": "There is no silicon channel, gate metal or fixed charge, and the layer was put at the interface by hand. The potentials have no explicit long-range electrostatics. PET-MAD's energies favour large dipoles more than r²SCAN's do, so it probably exaggerates differences between layers. The slab's free faces can set its gap. The melt's height is fixed by an assumed volume for each oxide, which the added thickness mostly repeats.", "note": "This is one small glass. Its step scatters from glass to glass by 0.6 to 1.2 V, depending on the layer, so only the mean of many is a prediction. A state's shares are as our DFT code divides it among the atoms, and another division would give other shares.", "caution": "Some of these results are doubtful; see the notes after them.", "zero_of_the_shifts": "The blank only adds HfO₂ to HfO₂, which should shift nothing, yet its vacuum step lies 0.41 ± 0.05 V from that of the stack with no layer, for an unknown cause. So the zero of these shifts is unsure by about that much, and those from the blank were mostly more negative than the measured ones. This layer's mean shift is negative from the blank and positive from the stack with no layer, so the calculation doesn't show which way it moves a threshold.", "threshold_shift_of_all_cells_V": {"mean": -0.297, "standard_error": 0.068, "cells": 128, "mean_from_the_stack_with_no_layer": 0.113}, "r2SCAN": {"vacuum_step_hafnia_less_silica_eV": -0.828, "slab_gap_eV": 3.81, "highest_filled_state_shares": {"Si": 0.0, "O": 0.95, "Hf": 0.04, "Dy": 0.0, "Zr": 0.0}, "lowest_empty_state_shares": {"Si": 0.0, "O": 0.38, "Hf": 0.13, "Dy": 0.03, "Zr": 0.46}, "threshold_shift_V": -0.926, "largest_force_left_eV_per_angstrom": 0.287, "dopants": {"Dy": {"effective_coordination_number": 5.09, "oxygen_bond_angstrom": 2.255, "share_of_its_oxygens_on_Si": 0.24, "share_of_its_oxygens_on_Hf": 0.52}, "Zr": {"effective_coordination_number": 5.19, "oxygen_bond_angstrom": 2.063, "share_of_its_oxygens_on_Si": 0.21, "share_of_its_oxygens_on_Hf": 0.61}}, "Si_O_Si_bridges": 43, "oxygens_on_one_Si": 10, "O_O_bonds": 0}, "structure_from_the_learned_potentials": {"cell_angstrom": [10.5, 10.5, 31.0], "elements": "Si O O O O O O O O O Si O Si O O Si Si Si O O O O Si O O O O O Si O O Si O O O Si Si O O O O O O O O Si O Si O O Si Si Si O Si Si Si Si O O Si O O Si O O O Si O O Si O O O Hf Hf Hf O O Hf Hf O O O O Hf O O O Hf O O Hf O O O Hf O O Hf Hf Hf O Hf O O O O Hf O Hf O O O Hf Hf O O O O Hf O Hf O Hf O O O O Hf O O O O O O O Hf O O O O Hf Hf O O O Dy Dy O O O Zr O Zr O O Zr O Dy O O Zr O O Dy O O O Dy Dy Zr Zr O O O O", "tags": "101111111000101100001001001001001111110001001000101111111000110011000111211211111111222211121212121221211221222221112122212122121222112111211222111111111111111111111111111111111", "positions_angstrom": [[8.039, 2.827, 10.777], [1.604, 3.578, 8.9], [8.808, 1.92, 9.676], [1.368, 1.028, 9.896], [8.849, 4.22, 10.888], [8.373, 10.062, 10.45], [6.99, 9.861, 12.699], [6.417, 3.107, 10.607], [5.401, 8.846, 10.832], [5.848, 6.997, 9.263], [1.526, 3.075, 7.367], [8.261, 9.441, 5.636], [8.248, 0.104, 12.013], [1.726, 1.472, 7.302], [0.427, 6.082, 10.429], [0.314, 10.439, 13.907], [8.939, 3.014, 6.282], [4.393, 4.19, 7.309], [9.164, 0.213, 7.759], [5.529, 4.785, 6.25], [5.185, 0.798, 10.738], [5.599, 0.946, 6.464], [9.341, 0.075, 6.141], [10.311, 5.936, 17.985], [7.541, 5.536, 7.82], [2.897, 3.779, 6.703], [5.157, 2.259, 12.779], [0.413, 10.182, 5.879], [8.28, 0.438, 9.079], [1.121, 9.125, 14.239], [4.138, 5.215, 8.542], [7.196, 8.347, 6.268], [2.043, 7.195, 12.256], [9.347, 6.177, 12.518], [0.829, 8.676, 10.422], [1.364, 2.721, 13.07], [1.622, 9.898, 9.706], [6.306, 4.825, 13.286], [1.435, 9.415, 8.119], [3.192, 10.084, 6.231], [8.231, 4.339, 5.579], [9.576, 10.277, 12.874], [5.116, 2.912, 8.005], [6.744, 0.899, 8.794], [8.392, 6.688, 10.016], [7.1, 5.345, 6.26], [7.702, 2.66, 7.306], [7.386, 6.855, 8.764], [3.04, 9.8, 10.468], [7.171, 6.848, 5.58], [1.964, 2.564, 10.17], [4.436, 6.266, 9.747], [5.057, 2.339, 11.16], [8.061, 1.782, 12.127], [4.569, 9.995, 10.066], [9.394, 5.788, 10.948], [5.666, 8.91, 12.44], [1.708, 10.411, 6.863], [7.702, 8.119, 7.797], [9.097, 1.572, 5.49], [5.264, 5.941, 12.794], [4.761, 5.692, 11.244], [4.488, 10.1, 8.46], [6.295, 1.896, 7.603], [1.376, 1.053, 13.293], [8.634, 0.473, 18.997], [5.653, 8.899, 6.286], [4.717, 10.113, 6.851], [10.487, 3.394, 6.793], [3.568, 2.723, 10.544], [1.59, 7.221, 10.735], [2.978, 7.041, 9.828], [4.526, 6.067, 25.51], [0.894, 7.773, 19.947], [1.229, 4.624, 17.883], [5.965, 9.57, 23.983], [2.151, 0.874, 21.437], [3.636, 2.003, 18.557], [3.343, 5.858, 20.909], [7.463, 0.756, 21.404], [2.411, 7.735, 21.224], [5.851, 0.769, 20.201], [6.363, 2.497, 18.302], [6.254, 6.126, 21.92], [2.085, 6.069, 25.458], [0.715, 2.569, 23.978], [9.777, 9.569, 25.509], [4.85, 0.82, 23.692], [6.15, 2.712, 21.843], [5.028, 2.613, 19.97], [0.974, 4.427, 19.834], [10.099, 7.819, 23.695], [5.025, 9.368, 19.937], [4.852, 7.818, 23.696], [3.625, 7.892, 19.474], [10.101, 4.32, 23.694], [10.11, 6.09, 20.137], [2.085, 2.569, 25.451], [8.886, 7.724, 19.606], [8.631, 4.317, 25.087], [5.968, 2.569, 23.988], [7.278, 4.503, 21.291], [9.777, 6.068, 25.509], [7.53, 7.774, 21.352], [6.22, 9.433, 21.829], [4.851, 4.318, 23.695], [2.126, 0.816, 23.496], [5.684, 0.398, 15.403], [0.716, 6.07, 23.983], [2.085, 9.572, 25.456], [3.379, 4.316, 25.084], [7.336, 2.572, 25.465], [7.379, 4.314, 23.502], [6.183, 7.712, 19.837], [4.623, 6.183, 18.98], [2.16, 4.27, 21.456], [7.378, 0.824, 23.503], [3.384, 2.615, 21.162], [7.378, 7.818, 23.502], [4.526, 9.568, 25.507], [3.379, 0.817, 25.081], [8.721, 6.015, 21.584], [5.965, 6.068, 23.985], [5.824, 6.651, 17.438], [3.38, 7.817, 25.085], [7.335, 9.572, 25.456], [0.167, 9.826, 17.804], [2.129, 4.32, 23.497], [8.721, 9.66, 21.338], [8.63, 7.818, 25.086], [9.779, 2.567, 25.507], [10.099, 0.818, 23.691], [3.554, 8.034, 15.703], [3.156, 5.246, 17.809], [4.526, 2.566, 25.51], [8.372, 2.458, 20.743], [0.982, 2.545, 21.933], [8.917, 10.358, 17.064], [7.336, 6.07, 25.458], [0.935, 9.607, 21.811], [0.951, 6.061, 21.85], [2.128, 7.818, 23.501], [0.716, 9.569, 23.982], [8.631, 0.818, 25.086], [1.488, 3.379, 16.272], [8.376, 4.686, 19.39], [3.159, 0.935, 16.134], [6.685, 3.039, 14.231], [1.718, 1.116, 17.682], [6.012, 7.402, 12.92], [0.115, 3.379, 13.85], [7.702, 8.869, 16.901], [5.016, 1.432, 16.996], [10.233, 0.635, 15.317], [9.806, 5.656, 14.366], [1.134, 0.655, 19.76], [1.189, 3.057, 11.502], [2.426, 7.539, 14.2], [2.779, 3.074, 13.721], [3.845, 0.906, 14.055], [4.376, 9.432, 13.255], [8.887, 6.764, 15.561], [8.378, 2.639, 18.722], [1.303, 5.969, 14.916], [3.444, 9.718, 21.197], [3.318, 4.464, 15.318], [10.312, 2.825, 17.872], [5.028, 3.088, 15.646], [5.051, 9.994, 17.984], [8.107, 6.796, 17.576], [5.459, 8.714, 16.248], [9.983, 2.702, 15.756], [10.272, 9.554, 19.95], [8.313, 1.76, 16.62], [5.622, 4.56, 19.893], [8.631, 4.044, 15.217], [3.993, 5.966, 13.836]]}, "structure_after_r2SCAN": {"cell_angstrom": [10.5, 10.5, 31.0], "elements": "Si O O O O O O O O O Si O Si O O Si Si Si O O O O Si O O O O O Si O O Si O O O Si Si O O O O O O O O Si O Si O O Si Si Si O Si Si Si Si O O Si O O Si O O O Si O O Si O O O Hf Hf Hf O O Hf Hf O O O O Hf O O O Hf O O Hf O O O Hf O O Hf Hf Hf O Hf O O O O Hf O Hf O O O Hf Hf O O O O Hf O Hf O Hf O O O O Hf O O O O O O O Hf O O O O Hf Hf O O O Dy Dy O O O Zr O Zr O O Zr O Dy O O Zr O O Dy O O O Dy Dy Zr Zr O O O O", "tags": "101111111000101100001001001001001111110001001000101111111000110011000111211211111111222211121212121221211221222221112122212122121222112111211222111111111111111111111111111111111", "positions_angstrom": [[8.039, 2.844, 10.746], [1.604, 3.578, 8.9], [8.818, 1.927, 9.661], [1.365, 1.009, 9.864], [8.837, 4.242, 10.907], [8.37, 10.053, 10.432], [7.031, 9.796, 12.679], [6.426, 3.125, 10.498], [5.373, 8.842, 10.841], [5.848, 6.997, 9.263], [1.526, 3.075, 7.367], [8.261, 9.441, 5.636], [8.227, 0.118, 11.98], [1.726, 1.472, 7.302], [0.428, 6.059, 10.463], [0.279, 10.535, 13.876], [8.939, 3.014, 6.282], [4.393, 4.19, 7.309], [9.164, 0.213, 7.759], [5.529, 4.785, 6.25], [5.199, 0.793, 10.761], [5.599, 0.946, 6.464], [9.341, 0.075, 6.141], [9.945, 6.505, 17.694], [7.541, 5.536, 7.82], [2.897, 3.779, 6.703], [5.14, 2.374, 12.675], [0.413, 10.182, 5.879], [8.28, 0.438, 9.079], [0.904, 9.132, 14.262], [4.138, 5.215, 8.542], [7.196, 8.347, 6.268], [1.923, 7.229, 12.323], [9.216, 6.358, 12.439], [0.827, 8.672, 10.422], [1.341, 2.71, 12.967], [1.622, 9.884, 9.704], [6.127, 4.836, 13.357], [1.435, 9.415, 8.119], [3.192, 10.084, 6.231], [8.231, 4.339, 5.579], [9.554, 10.357, 12.839], [5.116, 2.912, 8.005], [6.744, 0.899, 8.794], [8.421, 6.7, 9.966], [7.1, 5.345, 6.26], [7.702, 2.66, 7.306], [7.386, 6.855, 8.764], [3.039, 9.814, 10.484], [7.171, 6.848, 5.58], [1.977, 2.537, 10.116], [4.423, 6.265, 9.758], [5.072, 2.371, 11.07], [7.985, 1.781, 12.074], [4.567, 10.002, 10.066], [9.38, 5.81, 10.935], [5.691, 8.883, 12.436], [1.708, 10.411, 6.863], [7.702, 8.119, 7.797], [9.097, 1.572, 5.49], [5.119, 5.944, 12.843], [4.692, 5.69, 11.264], [4.488, 10.1, 8.46], [6.295, 1.896, 7.603], [1.407, 1.028, 13.176], [8.423, 1.01, 18.665], [5.653, 8.899, 6.286], [4.717, 10.113, 6.851], [10.487, 3.394, 6.793], [3.584, 2.69, 10.44], [1.565, 7.218, 10.775], [2.962, 7.043, 9.873], [4.24, 6.554, 25.146], [0.678, 8.261, 19.626], [0.862, 5.17, 17.375], [5.678, 10.057, 23.619], [1.887, 1.353, 21.057], [3.494, 2.205, 18.22], [3.076, 6.31, 20.583], [7.185, 1.251, 21.039], [2.171, 8.193, 20.896], [5.615, 1.186, 19.774], [6.165, 2.943, 17.991], [5.958, 6.621, 21.56], [1.798, 6.556, 25.095], [0.428, 3.056, 23.614], [9.49, 10.056, 25.146], [4.564, 1.307, 23.328], [5.843, 3.145, 21.475], [4.763, 3.046, 19.627], [0.735, 4.996, 19.395], [9.813, 8.306, 23.331], [4.804, 9.753, 19.608], [4.565, 8.305, 23.332], [3.397, 8.311, 19.174], [9.814, 4.807, 23.33], [9.886, 6.598, 19.797], [1.798, 3.056, 25.087], [8.668, 8.253, 19.374], [8.344, 4.804, 24.723], [5.681, 3.056, 23.624], [6.977, 5.002, 20.942], [9.49, 6.555, 25.146], [7.297, 8.253, 21.027], [5.94, 9.896, 21.464], [4.564, 4.804, 23.332], [1.84, 1.303, 23.132], [5.702, 0.728, 15.114], [0.429, 6.557, 23.62], [1.798, 10.059, 25.092], [3.092, 4.803, 24.72], [7.049, 3.058, 25.102], [7.092, 4.801, 23.139], [6.026, 8.136, 19.45], [4.282, 6.562, 18.631], [1.844, 4.738, 21.062], [7.092, 1.311, 23.139], [3.081, 3.098, 20.732], [7.091, 8.305, 23.138], [4.239, 10.055, 25.143], [3.092, 1.304, 24.718], [8.454, 6.475, 21.239], [5.678, 6.554, 23.622], [5.495, 7.003, 17.115], [3.093, 8.304, 24.721], [7.049, 10.059, 25.092], [-0.104, 10.138, 17.567], [1.842, 4.807, 23.133], [8.44, 10.182, 21.025], [8.343, 8.305, 24.722], [9.492, 3.054, 25.143], [9.813, 1.305, 23.328], [3.29, 8.224, 15.653], [2.895, 5.539, 17.494], [4.239, 3.053, 25.146], [8.087, 2.989, 20.426], [0.696, 3.031, 21.553], [8.678, 10.711, 16.815], [7.049, 6.557, 25.094], [0.659, 10.115, 21.469], [0.685, 6.531, 21.502], [1.841, 8.305, 23.137], [0.429, 10.056, 23.618], [8.344, 1.305, 24.722], [1.389, 3.398, 16.236], [7.98, 5.218, 19.053], [3.165, 0.981, 15.868], [6.634, 3.004, 14.225], [1.64, 1.337, 17.275], [5.936, 7.37, 12.931], [0.04, 3.326, 13.64], [7.426, 9.279, 16.741], [4.968, 1.565, 16.826], [10.25, 0.875, 15.215], [9.344, 6.086, 14.374], [0.89, 1.147, 19.378], [1.202, 3.06, 11.413], [2.156, 7.517, 14.308], [2.722, 3.119, 13.648], [3.837, 1.002, 13.836], [4.501, 9.456, 13.363], [8.197, 7.132, 15.376], [8.106, 3.173, 18.416], [0.878, 6.053, 15.196], [3.173, 10.195, 20.817], [3.272, 4.437, 15.307], [9.799, 3.716, 17.42], [4.954, 3.236, 15.551], [4.914, 10.157, 17.624], [7.682, 7.225, 17.522], [5.296, 8.929, 15.798], [9.827, 2.977, 15.482], [10.021, 10.037, 19.655], [8.087, 2.058, 16.12], [5.298, 4.992, 19.545], [8.482, 4.326, 14.849], [3.818, 6.047, 13.866]]}, "notes_on_the_results": {"known_limit": "Where our DFT code holds a lanthanide's 4f shell in the core, it uses pslibrary's PAW files with an added f projector. That projector was set by agreement with VASP, so a repeat in VASP isn't wholly independent. "}, "run_times": ["melt and quench of 2 cells with the learned potential PET-MAD, 64 runs (177 atoms): 2,281 to 5,021 s each on 4 vCPUs (AMD EPYC, Intel Xeon).", "r²SCAN relaxation in our DFT code, 128 runs (177 atoms): 111 to 1,542 s each on 16 vCPUs (AMD EPYC, Intel Xeon).", "HSE06 single point in our DFT code, 4 runs (177 atoms): 526 to 774 s each on 16 vCPUs (AMD EPYC)."]}